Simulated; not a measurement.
{"formula": "Mg2ScPN4", "space_group": "Pmn2_1", "property": "orbital make-up of the electronic states", "method": {"name": "r²SCAN, with Löwdin's projections of the states", "program": "our DFT code", "known_error": "In our tests on 61 crystals, our DFT code and VASP agreed within 0.05 eV on a centre and 1 point on a share nine times in ten, but another choice of orbitals often changes a share by 10 to 60% of itself, and typically moves a centre by 0.1 eV, or by 0.3 for an early metal's d and 0.7 for a metal's p."}, "notes": ["Our DFT code projects the states on free atoms' orbitals, made orthogonal by Löwdin's method, and our own script averages over energy, so counts and shares are approximate.", "A shell's centre is the mean energy of the middle 80% of its filled states, over all its element's atoms, and its marks are the means around their 10% and 90% points. Its count includes its share of the bonds, so a formally empty shell has one too.", "What a shell has below the lowest energy that is counted, as in the 2s bands of N, O and F, is left out, so its count can be short.", "Energies are from the valence-band top, and states are counted down to −12 eV. A shell may have gaps between its marks, so its centre is a mean and needn't be a level. Weight in a distant band can pull a mark far out, and the centre too.", "The shares of the highest filled and the lowest empty state are means over any states that are degenerate with them. Those within 0.3 eV can differ, since a flatter band nearby can outweigh that state.", "The rest of the states lies in shells that aren't named, such as most elements' outer s, or in no orbital, as between the atoms. Most metals' empty p shells aren't projected on, so their neighbours' counts and shares take in part of that weight.", "The d shell of Sc is wide enough to take in part of the neighbours' states, so its weight in the filled states can be too high.", "The remaining notes are on the crystal's structure and ground state.", "The gap in r²SCAN is typically 20 to 30% too narrow, by our tests."], "values": {"filled_shells": {"Sc 3d": {"electrons_per_atom": 1.4, "centre_eV": -2.34, "lower_mark_eV": -5.3, "upper_mark_eV": -0.5}, "P 3p": {"electrons_per_atom": 1.2, "centre_eV": -4.79, "lower_mark_eV": -5.2, "upper_mark_eV": -3.6}, "N 2p": {"electrons_per_atom": 4.6, "centre_eV": -2.36, "lower_mark_eV": -5.4, "upper_mark_eV": -0.4}}, "shares_within_0.3_eV_of_the_valence_band_top_percent": {"N 2p": 92, "Sc 3d": 4, "the rest": 4}, "shares_within_0.3_eV_of_the_conduction_band_bottom_percent": {"Sc 3d": 65, "N 2p": 6, "P 3p": 2, "the rest": 26}, "shares_of_the_highest_filled_state_percent": {"N 2p": 93, "Sc 3d": 4, "the rest": 3}, "shares_of_the_lowest_empty_state_percent": {"Sc 3d": 62, "N 2p": 8, "P 3p": 2, "the rest": 28}}, "structure": {"cell": {"a": 6.576, "b": 5.624, "c": 5.061}, "sites": [["Mg", "4b", 0.2466, 0.1687, 0], ["Sc", "2a", 0, 0.3514, 0.4945], ["P", "2a", 0, 0.6761, 0.0139], ["N", "2a", 0, 0.3913, 0.9169], ["N", "2a", 0, 0.6855, 0.3401], ["N", "4b", 0.2111, 0.8102, 0.9113]], "relaxed_in": "r²SCAN", "starting_structure": "a calculated one from the Alexandria database"}, "ground_state": {"method": "r²SCAN", "program": "our DFT code", "energy_above_hull_meV_per_atom": 92, "magnetic_order": "none"}, "run_times": {"this_property": ["Our DFT code, r²SCAN single point with density of states (16 atoms, 100 k-points, 990-point k-mesh for the density of states): 28 s on 16 vCPUs (AMD EPYC)."]}}